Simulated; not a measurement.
{"formula": "CuZrSnS4", "space_group": "Imma", "property": "relaxed structure and formation energy", "method": {"name": "r²SCAN", "program": "dft", "known_error": "On compounds other than oxides and halides in our tests, it missed measured formation enthalpies by 0.06 eV per atom and volumes by 1.6% on average. Its competing phases and elements may have used any of our builds. Put on one zero, their energies agreed within 0.13 meV per atom in nine of ten, but about one magnetic run in fifty ended in another state."}, "notes": ["A learned potential took the relaxation's first steps, and DFT finished it. No distortion of lower symmetry was looked for, except any that an order of spins or orbitals brings, so the crystal may be unstable against one.", "The values with spin–orbit coupling rest on a further run, with no atom moved. All the others leave it out.", "The hull is built from a list of measured and predicted phases of these elements, in the same method. Most of those were relaxed by a learned potential and then loosely by DFT, which in a few left the potential's cell as it was.", "In our tests the cohesive energies of 22 transition metals missed by 0.4 eV per atom on average, and a compound carries its elements' errors in proportion.", "The states at the Fermi level are averaged over about 0.1 eV.", "A label such as S1 counts that element's sites, in the structure's order.", "Our list of phases has no other structure of this formula, so none was compared."], "structure": {"cell": {"a": 7.375, "b": 7.463, "c": 10.745}, "sites": [["Cu", "4e", 0, 0.25, 0.6254], ["Zr", "4c", 0.25, 0.25, 0.25], ["Sn", "4a", 0, 0, 0], ["S", "8h", 0, 0.0061, 0.2482], ["S", "8i", 0.243, 0.25, 0.4882]], "relaxed_in": "r²SCAN", "before_relaxation": {"source": "a calculated one from the Alexandria database", "space_group": "Imma", "cell": {"a": 7.403, "b": 7.524, "c": 10.839}, "sites": [["Cu", "4e", 0, 0.25, 0.6252], ["Zr", "4c", 0.25, 0.25, 0.25], ["Sn", "4a", 0, 0, 0], ["S", "8h", 0, 0.0063, 0.2488], ["S", "8i", 0.2414, 0.25, 0.4874]]}}, "values": {"formation_energy_eV_per_atom": -0.984, "energy_above_hull_meV_per_atom": 51, "cohesive_energy_eV_per_atom": 4.51, "band_gap_eV": 0.0, "states_at_fermi_level_per_eV_per_atom": 0.3, "unenhanced_sommerfeld_coefficient_mJ_per_K2_per_mol_of_atoms": 0.7, "density_g_per_cm3": 4.51, "volume_Å3_per_atom": 21.12, "magnetic_order": "none", "formation_energy_with_spin_orbit_eV_per_atom": -0.981, "band_gap_with_spin_orbit_eV": 0.0, "states_at_fermi_level_with_spin_orbit_per_eV_per_atom": 0.3, "dimensions_of_bonding": 3, "is_polar": false, "nearest_neighbours_Å": {"Cu–S": 2.32, "Zr–S": 2.56, "Sn–S": 2.66}, "neighbours": {"Cu": "4 S (2 at 2.32 and 2 at 2.34 Å) [CuS₄ tetrahedron, angles 101 to 112°]", "Zr": "6 S (2 at 2.56 and 4 at 2.59 Å) [ZrS₆ octahedron]", "Sn": "6 S (4 at 2.66 and 2 at 2.67 Å) [SnS₆ octahedron, angles 87 to 93°]", "S1": "1 Cu at 2.34 Å, 2 Zr at 2.59 Å and 1 Sn at 2.67 Å", "S2": "1 Cu at 2.32 Å, 1 Zr at 2.56 Å and 2 Sn at 2.66 Å"}, "shortest_distances_of_other_pairs_Å": {"Zr–Zr": 3.69, "Sn–Sn": 3.73, "Zr–Sn": 3.75}, "lowest_mixture_of_other_formulas": [{"formula": "ZrSnS3", "space_group": "Pnma", "share_of_atoms": 0.476, "formation_energy_eV_per_atom": -1.289, "structure_is_from": "the Materials Project"}, {"formula": "Cu3SnS4", "space_group": "I-42m", "share_of_atoms": 0.381, "formation_energy_eV_per_atom": -0.435, "structure_is_from": "Alexandria"}, {"formula": "ZrS2", "space_group": "P-3m1", "share_of_atoms": 0.143, "formation_energy_eV_per_atom": -1.793, "structure_is_from": "the Materials Project"}], "energy_above_that_mixture_meV_per_atom": 51}, "notes_on_the_results": {"notes": ["Through its 4 S, Cu shares corners with 6 Zr and 6 Sn. Through its 6 S, Zr shares edges with 2 Zr and 4 Sn, and corners with 6 Cu. Through its 6 S, Sn shares edges with 4 Zr and 2 Sn, and corners with 6 Cu.", "The formation energy is relative to fcc Cu, ω-Zr (lower in r²SCAN than its usual form), grey Sn and orthorhombic S₈.", "No lower state came from starting with parallel or opposed spins.", "Its electrons could fill whole bands, but these overlap the next by at least 1.07 eV."]}, "run_times": {"relaxation_and_ground_state": ["The learned potential PET-MAD, first guess at the structure, which DFT may not use (14 atoms): 12 s on 4 vCPUs (AMD EPYC).", "r²SCAN single point, 3 runs (14 atoms): from 11 s (128 k-points, light settings) to 14 s (5×5×5 k-mesh, light settings) on 4 vCPUs (AMD EPYC), summing to 39 s.", "r²SCAN single point, 9 runs: from 7 s (14 atoms, 5×5×5 k-mesh, spin-polarised, light settings) to 30 s (28 atoms, 64 k-points, spin-polarised, light settings) on 16 vCPUs (AMD EPYC), summing to 2.3 min.", "r²SCAN relaxation (14 atoms, 5×5×5 k-mesh, 5 steps): 12 s on 16 vCPUs (AMD EPYC).", "r²SCAN single point with band energies (14 atoms, 144 k-points, bands at 153 k-points): 17 s on 16 vCPUs (AMD EPYC).", "r²SCAN single point with density of states (14 atoms, 4×4×4 k-mesh, 8×8×8 k-mesh for the density of states): 11 s on 16 vCPUs (AMD EPYC).", "r²SCAN+SOC single point with density of states (14 atoms, 4×4×4 k-mesh, 8×8×8 k-mesh for the density of states): 28 s on 16 vCPUs (AMD EPYC).", "Together these used 58 vCPU-minutes."]}}